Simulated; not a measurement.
{"formula": "Y4Mo2Si3C3", "space_group": "C2/c", "property": "plasma frequency and Fermi velocity", "method": {"name": "r²SCAN", "program": "The DFT code and BoltzTraP2 26.3.1", "known_error": "In our tests on 28 metals, its plasma frequencies missed the measured ones by 13% in the median and were mostly too high, most of all in the magnets Fe and FeSn, at 1.7 and 2.6 times the measured."}, "notes": ["BoltzTraP2 interpolated the bands from 1024 irreducible k-points. The sums over the Fermi surface are at 300 K, without spin–orbit coupling. The plasma frequency is Drude's, unscreened. All electrons are taken to have one mean free path λ, which isn't calculated. Correlations that make electrons heavier are left out."], "values": {"plasma_frequency_eV": 2.06, "rms_fermi_velocity_1e5_m_per_s": 2.67, "resistivity_times_mean_free_path_1e-16_ohm_m2": 34.4, "lowest_plasma_frequency_eV": 1.77, "highest_plasma_frequency_eV": 2.22, "resistivity_times_mean_free_path_along_best_axis_1e-16_ohm_m2": 30.6, "resistivity_times_mean_free_path_along_worst_axis_1e-16_ohm_m2": 42.8}, "structure": {"cell": {"a": 10.14, "b": 5.93, "c": 13.817, "beta": 104.4}, "sites": [["Y", "8f", 0.1184, 0.0752, 0.1059], ["Y", "8f", 0.2098, 0.0894, 0.3939], ["Mo", "8f", 0.0638, 0.4109, 0.9233], ["Si", "4e", 0, 0.8176, 0.25], ["Si", "8f", 0.1193, 0.4678, 0.2481], ["C", "4c", 0.25, 0.25, 0], ["C", "8f", 0.0749, 0.2753, 0.5]], "relaxed_in": "r²SCAN", "starting_structure": "a calculated one from the Open Quantum Materials Database"}, "ground_state": {"method": "r²SCAN", "program": "dft", "energy_above_hull_meV_per_atom": 78, "magnetic_order": "none"}, "notes_on_the_results": {"notes": ["The plasma frequency is 2.22 eV at 7° from the normal to the bc plane, 2.15 along b and 1.77 at 7° from c, with a root mean square of 2.06. On their own k-mesh, these sums have 0.38 states per eV and atom at the Fermi level.", "The resistivity times λ is 30.6 × 10⁻¹⁶ Ω m² normal to the bc plane, 32.0 along b and 42.8 along c, with a harmonic mean of 34.4."]}, "run_times": {"this_property": ["r²SCAN single point with band energies, 7 runs (24 atoms, 120 k-points): from 24 s (bands at 57 k-points) to 89 s (bands at 1,024 k-points) on 16 vCPUs (Intel Xeon), summing to 6.3 min.", "BoltzTraP2, band interpolation and Boltzmann transport, 4 runs (24 atoms, 10 bands): from 2 s (57 irreducible k-points) to 5 s (1,024 irreducible k-points) on 4 vCPUs (AMD EPYC), summing to 11 s.", "Together these used 1.7 vCPU-hours."]}}